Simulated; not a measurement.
{"series": "recombinative desorption, as the reaction changes (crystal: Si; face: (001)-2×1; cover of the other sites: none; site: neighbouring atoms of two dimers in one row; a guest atom: with one Ga atom as the first atom's partner in its dimer)", "what_changes": "the reaction", "about": "These values are gathered from the members' own records, and the series may have further members that aren't given here. A pair of members is compared in the methods that have both. The methods disagree on it if two put it in opposite orders, each by more than any stated margin, and it's otherwise too close to tell if one is within that margin. Signs are counted likewise. A percentage is null where the mean size is within the margin. Agreement between methods doesn't show that they're right.", "quantities": [{"quantity": "the barrier from the lowest earlier minimum on the surface to the saddle, in eV", "methods_and_checks": ["Plane-wave PAW DFT on slabs in the DFT code, with no zero-point terms. A learned potential proposed the structures, r²SCAN+rVV10 converged them, and any other method is a single point on those. This sort of step missed our check against measurements. Against 6 measured barriers to the desorption of H₂ from Si, Ge and diamond, and of HCl and HBr from Ge, with zero-point terms added and the lowest of our mechanisms for each, r²SCAN+rVV10 was off by 0.33 eV on average (15% of their mean size), and too high in 4. On the same structures the error was 0.34 eV (15%) in HSE06-D3(BJ), 0.43 eV (19%) in rev-vdW-DF2, 0.49 eV (21%) in RPBE. Of 8 differences over 0.3 eV between those cases, r²SCAN+rVV10 had the right sign in 8, and was off by 0.63 eV (39%) on average. Most of the references rest on desorption peaks with an assumed prefactor, and are uncertain by about 15%. The largest misses, on diamond, are each for one mechanism. RPBE has no dispersion term, so can put a state that dispersion binds, as it does a large adsorbed molecule, far too high. The methods' agreement is therefore also counted without it."], "members": [{"member": "Cl* + H* → HCl(g), at neighbouring atoms of two dimers in one row (Si–Cl and Si–H)", "r²SCAN+rVV10": 2.74, "HSE06-D3(BJ)": 2.72, "rev-vdW-DF2": 2.41, "RPBE": 2.43}, {"member": "H* + H* → H₂(g), at neighbouring atoms of two dimers in one row (Si–H and Si–H)", "note": "Its own record lists a doubt. In one of its states a bare dimer is flat, and the methods disagree on what that costs.", "r²SCAN+rVV10": 2.24, "HSE06-D3(BJ)": 2.22, "rev-vdW-DF2": 1.98, "RPBE": 2.03}], "agreement": {"margin": 0.03, "all methods but RPBE": {"on_each_member's_sign": {"agree": 2, "disagree": 0}, "on_each_pair's_order": {"agree": 1, "disagree": 0}}, "all methods": {"on_each_member's_sign": {"agree": 2, "disagree": 0}, "on_each_pair's_order": {"agree": 1, "disagree": 0}}, "HSE06-D3(BJ) against r²SCAN+rVV10": {"on_each_member's_sign": {"agree": 2, "disagree": 0}, "on_each_pair's_order": {"agree": 1, "disagree": 0}, "mean_difference": -0.02, "mean_absolute_difference_as_percent_of_the_mean_size": 0.8, "mean_absolute_difference_in_changes_between_members_as_percent_of_their_mean_size": 0.0}, "rev-vdW-DF2 against r²SCAN+rVV10": {"on_each_member's_sign": {"agree": 2, "disagree": 0}, "on_each_pair's_order": {"agree": 1, "disagree": 0}, "mean_difference": -0.295, "mean_absolute_difference_as_percent_of_the_mean_size": 11.8, "mean_absolute_difference_in_changes_between_members_as_percent_of_their_mean_size": 14.0}, "RPBE against r²SCAN+rVV10": {"on_each_member's_sign": {"agree": 2, "disagree": 0}, "on_each_pair's_order": {"agree": 1, "disagree": 0}, "mean_difference": -0.26, "mean_absolute_difference_as_percent_of_the_mean_size": 10.4, "mean_absolute_difference_in_changes_between_members_as_percent_of_their_mean_size": 20.0}}}, {"quantity": "the largest rise on the whole way from the reactants to the products, any desorption included, in eV", "methods_and_checks": ["Plane-wave PAW DFT on slabs in the DFT code, with no zero-point terms. A learned potential proposed the structures, r²SCAN+rVV10 converged them, and any other method is a single point on those. This sort of step missed our check against measurements. Against 6 measured barriers to the desorption of H₂ from Si, Ge and diamond, and of HCl and HBr from Ge, with zero-point terms added and the lowest of our mechanisms for each, r²SCAN+rVV10 was off by 0.33 eV on average (15% of their mean size), and too high in 4. On the same structures the error was 0.34 eV (15%) in HSE06-D3(BJ), 0.43 eV (19%) in rev-vdW-DF2, 0.49 eV (21%) in RPBE. Of 8 differences over 0.3 eV between those cases, r²SCAN+rVV10 had the right sign in 8, and was off by 0.63 eV (39%) on average. Most of the references rest on desorption peaks with an assumed prefactor, and are uncertain by about 15%. The largest misses, on diamond, are each for one mechanism. RPBE has no dispersion term, so can put a state that dispersion binds, as it does a large adsorbed molecule, far too high. The methods' agreement is therefore also counted without it."], "members": [{"member": "Cl* + H* → HCl(g), at neighbouring atoms of two dimers in one row (Si–Cl and Si–H)", "r²SCAN+rVV10": 2.88, "HSE06-D3(BJ)": 2.83, "rev-vdW-DF2": 2.61, "RPBE": 2.43}, {"member": "H* + H* → H₂(g), at neighbouring atoms of two dimers in one row (Si–H and Si–H)", "note": "Its own record lists a doubt. In one of its states a bare dimer is flat, and the methods disagree on what that costs.", "r²SCAN+rVV10": 2.24, "HSE06-D3(BJ)": 2.22, "rev-vdW-DF2": 1.98, "RPBE": 2.03}], "agreement": {"margin": 0.03, "all methods but RPBE": {"on_each_member's_sign": {"agree": 2, "disagree": 0}, "on_each_pair's_order": {"agree": 1, "disagree": 0}}, "all methods": {"on_each_member's_sign": {"agree": 2, "disagree": 0}, "on_each_pair's_order": {"agree": 1, "disagree": 0}}, "HSE06-D3(BJ) against r²SCAN+rVV10": {"on_each_member's_sign": {"agree": 2, "disagree": 0}, "on_each_pair's_order": {"agree": 1, "disagree": 0}, "mean_difference": -0.035, "mean_absolute_difference_as_percent_of_the_mean_size": 1.4, "mean_absolute_difference_in_changes_between_members_as_percent_of_their_mean_size": 4.7}, "rev-vdW-DF2 against r²SCAN+rVV10": {"on_each_member's_sign": {"agree": 2, "disagree": 0}, "on_each_pair's_order": {"agree": 1, "disagree": 0}, "mean_difference": -0.265, "mean_absolute_difference_as_percent_of_the_mean_size": 10.4, "mean_absolute_difference_in_changes_between_members_as_percent_of_their_mean_size": 1.6}, "RPBE against r²SCAN+rVV10": {"on_each_member's_sign": {"agree": 2, "disagree": 0}, "on_each_pair's_order": {"agree": 1, "disagree": 0}, "mean_difference": -0.33, "mean_absolute_difference_as_percent_of_the_mean_size": 12.9, "mean_absolute_difference_in_changes_between_members_as_percent_of_their_mean_size": 37.5}}}, {"quantity": "the reaction energy, in eV", "methods_and_checks": ["Plane-wave PAW DFT on slabs in the DFT code, with no zero-point terms. A learned potential proposed the structures, r²SCAN+rVV10 converged them, and any other method is a single point on those. This sort of step missed our check against measurements. Against 6 measured barriers to the desorption of H₂ from Si, Ge and diamond, and of HCl and HBr from Ge, with zero-point terms added and the lowest of our mechanisms for each, r²SCAN+rVV10 was off by 0.33 eV on average (15% of their mean size), and too high in 4. On the same structures the error was 0.34 eV (15%) in HSE06-D3(BJ), 0.43 eV (19%) in rev-vdW-DF2, 0.49 eV (21%) in RPBE. Of 8 differences over 0.3 eV between those cases, r²SCAN+rVV10 had the right sign in 8, and was off by 0.63 eV (39%) on average. Most of the references rest on desorption peaks with an assumed prefactor, and are uncertain by about 15%. The largest misses, on diamond, are each for one mechanism. RPBE has no dispersion term, so can put a state that dispersion binds, as it does a large adsorbed molecule, far too high. The methods' agreement is therefore also counted without it."], "members": [{"member": "Cl* + H* → HCl(g), at neighbouring atoms of two dimers in one row (Si–Cl and Si–H)", "r²SCAN+rVV10": 2.88, "HSE06-D3(BJ)": 2.83, "rev-vdW-DF2": 2.61, "RPBE": 2.3}, {"member": "H* + H* → H₂(g), at neighbouring atoms of two dimers in one row (Si–H and Si–H)", "note": "Its own record lists a doubt. In one of its states a bare dimer is flat, and the methods disagree on what that costs.", "r²SCAN+rVV10": 2.09, "HSE06-D3(BJ)": 2.06, "rev-vdW-DF2": 1.8, "RPBE": 1.68}], "agreement": {"margin": 0.03, "all methods but RPBE": {"on_each_member's_sign": {"agree": 2, "disagree": 0}, "on_each_pair's_order": {"agree": 1, "disagree": 0}}, "all methods": {"on_each_member's_sign": {"agree": 2, "disagree": 0}, "on_each_pair's_order": {"agree": 1, "disagree": 0}}, "HSE06-D3(BJ) against r²SCAN+rVV10": {"on_each_member's_sign": {"agree": 2, "disagree": 0}, "on_each_pair's_order": {"agree": 1, "disagree": 0}, "mean_difference": -0.04, "mean_absolute_difference_as_percent_of_the_mean_size": 1.6, "mean_absolute_difference_in_changes_between_members_as_percent_of_their_mean_size": 2.5}, "rev-vdW-DF2 against r²SCAN+rVV10": {"on_each_member's_sign": {"agree": 2, "disagree": 0}, "on_each_pair's_order": {"agree": 1, "disagree": 0}, "mean_difference": -0.28, "mean_absolute_difference_as_percent_of_the_mean_size": 11.3, "mean_absolute_difference_in_changes_between_members_as_percent_of_their_mean_size": 2.5}, "RPBE against r²SCAN+rVV10": {"on_each_member's_sign": {"agree": 2, "disagree": 0}, "on_each_pair's_order": {"agree": 1, "disagree": 0}, "mean_difference": -0.495, "mean_absolute_difference_as_percent_of_the_mean_size": 19.9, "mean_absolute_difference_in_changes_between_members_as_percent_of_their_mean_size": 21.5}}}]}